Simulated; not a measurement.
{"formula": "Hf4Ir7Si6", "space_group": "Im-3m", "property": "optical response and colour of a metal", "method": {"name": "r²SCAN", "program": "dft", "known_error": "In our tests on 21 metals, its reflectance near 633 nm missed the measured one by 4 percentage points in the median, but by 19 to 28 in copper, TiN and AuAl₂, and in an earlier test by 38 in VN."}, "notes": ["The spectrum is that of independent particles, without local fields or spin–orbit coupling. The free electrons' damping isn't calculated, but taken as 0.1 eV. The transitions between bands are smeared by 0.1 eV, and their lifetimes, which would smooth peaks and dips, are left out.", "A reflectance is a flat surface's at normal incidence, and the colour is that of its mirror reflection in daylight. They and ε are means over polarisations. The film is free-standing and has that mean ε, and the sunlight is AM1.5G. The sphere is far smaller than the wavelength, and a value for a range is a mean over photon energy. The dip is the lowest clear local minimum from 390 to 750 nm, and its place is only rough.", "The lowest plasmon is taken as the first energy at which ε₁ rises through zero with an ε₂ under 2, or under 5 if that zero is sharp. The strongest peak of energy loss can lie far higher."], "structure": {"cell": {"a": 8.032}, "sites": [["Hf", "8c", 0.25, 0.25, 0.25], ["Ir", "2a", 0, 0, 0], ["Ir", "12d", 0.25, 0, 0.5], ["Si", "12e", 0.3193, 0, 0]], "relaxed_in": "r²SCAN", "starting_structure": "a calculated one from the Alexandria database"}, "values": {"unscreened_plasma_energy_of_free_electrons_eV": 2.4, "lowest_plasmon_eV": 0.5, "interband_onset_eV": 1.02, "width_of_clear_window_above_plasmon_eV": 0.52, "reflectance_percent": {"450 nm": 50, "550 nm": 49, "633 nm": 46, "650 nm": 46}, "permittivity_at_633_nm": {"ε1": 21, "ε2": 13}, "dip_in_reflectance": {"wavelength_nm": 650, "reflectance_percent": 46}, "interband_ε2": {"0.5 eV": 0.15, "0.75 eV": 0.22, "1 eV": 0.9, "1.25 eV": 2.8, "1.5 eV": 11, "2 eV": 13, "3 eV": 21, "5 eV": 16}, "colour_CIELAB": {"L*": 76, "a*": -3, "b*": -2, "C*": 4}, "sunlight_absorbed_by_an_opaque_piece_percent": 54, "daylight_through_a_10_nm_film_percent": 20, "absorption_of_a_small_sphere_in_water_um2_per_um3": {"400 to 700 nm": 6.2, "700 to 1350 nm": 1.2}, "mean_interband_ε2_from_800_to_2500_nm": 2.6}, "ground_state": {"method": "r²SCAN", "program": "dft", "energy_above_hull_meV_per_atom": 0, "magnetic_order": "none"}, "notes_on_the_results": {"notes": ["With the transitions between bands, the lowest plasmon lies at 0.50 eV, where the mean ε₁ rises through zero and ε₂, with the free electrons' part, is 4.5. With such a loss a zero counts only if its width is under a fifth of its energy, and this one's width is 0.10 eV, which depends on the assumed damping.", "Up to 8 eV, the mean ε₂ of the transitions between bands has local peaks of 17 at 1.7 eV, 29 at 2.6 eV and 19 at 4.6 eV. It first reaches 1 at 1.02 eV. It stays under 1 from the plasmon up to 1.02 eV, which is a clear window of 0.52 eV.", "The absorption of a small sphere of it in water has no strong, clear peak between 0.5 and 5 eV, but rises to 32 μm² per μm³ by 5 eV. The sphere's plasmon needs ε₁ near −3.5 and a small ε₂."]}, "run_times": {"this_property": ["r²SCAN single point with independent-particle optics (17 atoms, 7×7×7 k-mesh, 260 bands, k·p interpolation between the k-points): 1.9 min on 4 vCPUs (AMD EPYC)."]}}